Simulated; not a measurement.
{"material": "amorphous SiO₂/largely crystalline HfO₂ with an oxide layer of 75% Tc and 25% Te", "family": "dipole layers between amorphous silica and largely crystalline hafnia", "design": {"dopant": "Te", "codopant": "Tc", "share": 75}, "added_cations_1e14_per_cm2": {"Tc": 5.44, "Te": 1.81}, "method": "Learned potentials made this structure. NEP89 quenched the two films, and PET-MAD relaxed them, and then, with every mass set to 25 u, melted the middle of the stack at 5000 K, held it at 3200 K for 4.5 ps, cooled it to 1400 K in 9 ps and then to 100 K, and relaxed it. r²SCAN at 500 eV (PAW, Γ point, dipole correction) then relaxed it for up to 12 steps, towards 0.12 eV/Å. Atoms tagged 0 stayed where the potentials put them, and those tagged 2 moved as one body. The undoped stacks' and crystalline oxides' values were calculated beforehand in the DFT code, with the same PAW files. A threshold shift is the vacuum step of a blank, which is the same stack with a layer of HfO₂, less this stack's. In trials with Tc alone, no chain of bonds joined the silica to the hafnia in 8 of 11 cells. The shift of such a cell is that of two separate faces with the oxide between them, and not of a bonded gate stack.", "check_against_measurements": "This method missed its check: for six elements, differences between mean shifts were 0.32 V off, where 0.25 was allowed and predicting no change gives 0.44. That supports a large change's direction, and not its size. The other quantities are unchecked. No measured shift was compared for Tc. No measured shift was compared for Te.", "limits": "There is no silicon channel, gate metal or fixed charge, and the layer was put at the interface by hand. The potentials have no explicit long-range electrostatics. PET-MAD's energies favour large dipoles more than r²SCAN's do, so it probably exaggerates differences between layers. The slab's free faces can set its gap. The melt's height is fixed by an assumed volume for each oxide, which the added thickness mostly repeats.", "note": "This is one small glass. Its step scatters from glass to glass by 0.6 to 1.2 V, depending on the layer, so only the mean of many is a prediction. A state's shares are as the DFT code divides it among the atoms, and another division would give other shares.", "zero_of_the_shifts": "The blank only adds HfO₂ to HfO₂, which should shift nothing, yet its vacuum step lies 0.26 ± 0.05 V from that of the stack with no layer, for an unknown cause. So the zero of these shifts is unsure by about that much, and those from the blank were mostly more negative than the measured ones.", "left_out_of_the_mean_because": "the gap was under 0.2 eV", "r2SCAN": {"vacuum_step_hafnia_less_silica_eV": -3.315, "slab_gap_eV": 0.056, "highest_filled_state_shares": {"O": 0.97, "Si": 0.03, "Hf": 0.0, "Tc": 0.0, "Te": 0.0}, "lowest_empty_state_shares": {"O": 0.46, "Si": 0.0, "Hf": 0.04, "Tc": 0.5, "Te": 0.0}, "threshold_shift_V": 1.723, "largest_force_left_eV_per_angstrom": 0.452, "dopants": {"Tc": {"effective_coordination_number": 3.99, "oxygen_bond_angstrom": 1.733, "share_of_its_oxygens_on_Si": 0.0, "share_of_its_oxygens_on_Hf": 0.36}, "Te": {"effective_coordination_number": 3.07, "oxygen_bond_angstrom": 1.888, "share_of_its_oxygens_on_Si": 0.0, "share_of_its_oxygens_on_Hf": 0.83}}, "Si_O_Si_bridges": 48, "oxygens_on_one_Si": 0, "O_O_bonds": 0}, "structure_from_the_learned_potentials": {"cell_angstrom": [10.5, 10.5, 32.0], "elements": "O O O Si O Si O Si O O O Si Si O Si O Si O O Si O O O Si Si O O O Si Si O Si O Si O Si O Si O Si O O Si O Si O O O O Si O O O O O O O O O O Si O Si O Si O O O O O Si O O O O O Hf O Hf Hf Hf Hf O O O O Hf O O Hf O O Hf O O Hf O O Hf O O O Hf O O O O Hf O Hf Hf O O O Hf O Hf O Hf O Hf O O Hf O O O O O O O O O O Hf Hf O Hf O Hf O O Hf O Tc O O O Tc Te O O O O Tc O O O O O O O O Tc O O O O Tc O Tc Te O O O O O", "tags": "000101100101110000010110110111000110101010011011010010101100001101010001111121112211212122222212221121112121221222111212111222212112112122122112111111111111111111111111111111111", "positions_angstrom": [[5.747, 2.725, 7.701], [1.735, 3.892, 5.732], [0.318, 4.396, 7.879], [6.265, 3.056, 9.181], [6.294, 5.914, 7.561], [4.779, 3.737, 11.644], [1.468, 3.91, 10.114], [0.259, 4.372, 6.252], [9.318, 0.576, 5.471], [8.227, 5.52, 12.223], [5.131, 6.697, 5.465], [9.83, 8.786, 11.317], [0.652, 5.047, 9.308], [0.69, 2.231, 12.002], [8.843, 1.992, 6.131], [10.344, 5.91, 5.848], [7.461, 5.685, 8.663], [9.013, 8.357, 6.111], [1.593, 8.544, 7.835], [6.737, 8.988, 11.112], [6.5, 4.325, 5.51], [5.723, 8.966, 9.826], [10.121, 10.162, 12.155], [5.953, 2.95, 6.112], [1.641, 7.998, 9.342], [6.454, 7.689, 12.067], [3.918, 0.04, 8.698], [9.842, 5.459, 10.193], [9.794, 5.783, 11.804], [4.301, 8.964, 9.061], [9.634, 3.344, 5.641], [9.035, 6.769, 6.313], [1.346, 0.962, 8.503], [1.497, 3.641, 11.716], [5.694, 2.486, 12.229], [6.416, 5.857, 5.932], [0.424, 8.679, 10.129], [2.049, 9.017, 6.352], [6.788, 1.757, 9.98], [10.226, 0.905, 8.534], [7.002, 6.338, 10.052], [4.352, 7.884, 7.804], [3.193, 3.701, 6.46], [1.552, 6.389, 9.233], [6.8, 6.137, 11.669], [0.735, 9.336, 5.495], [3.074, 8.418, 9.992], [5.548, 5.145, 12.053], [9.304, 1.963, 7.7], [6.852, 1.49, 11.597], [8.743, 6.346, 7.885], [9.842, 10.011, 7.807], [0.528, 4.838, 12.39], [4.4, 3.028, 5.547], [8.321, 8.899, 10.699], [3.531, 5.275, 6.941], [8.402, 1.783, 12.064], [3.153, 3.667, 12.052], [7.236, 1.981, 5.796], [2.794, 10.474, 6.46], [9.833, 9.723, 6.207], [7.792, 6.409, 5.357], [9.912, 1.23, 11.676], [4.995, 3.666, 10.017], [3.943, 6.858, 6.568], [9.815, 1.095, 10.057], [7.516, 4.09, 8.98], [10.027, 7.374, 12.128], [2.828, 7.73, 5.754], [3.059, 2.506, 7.583], [2.815, 0.906, 7.812], [6.506, 10.419, 11.861], [2.299, 9.286, 19.51], [3.797, 5.191, 20.979], [9.188, 5.431, 22.737], [7.846, 5.664, 20.632], [0.472, 5.579, 26.212], [6.574, 1.992, 18.6], [5.589, 4.048, 21.029], [0.327, 1.475, 22.584], [2.223, 8.244, 25.108], [7.471, 5.58, 26.212], [2.996, 10.356, 22.086], [1.453, 6.703, 16.119], [7.472, 6.832, 24.629], [0.374, 4.662, 17.907], [9.221, 8.243, 25.111], [5.819, 0.217, 22.253], [7.47, 4.108, 24.825], [5.718, 2.992, 25.114], [0.47, 9.358, 24.825], [9.22, 4.432, 26.64], [7.473, 0.327, 26.218], [7.469, 1.581, 24.637], [7.016, 10.024, 18.082], [0.471, 0.326, 26.219], [5.726, 9.68, 26.64], [2.221, 4.43, 26.642], [5.607, 8.974, 21.0], [4.032, 2.687, 21.016], [7.474, 9.361, 24.821], [9.159, 0.223, 22.913], [7.516, 6.689, 22.45], [5.853, 4.689, 19.156], [5.716, 1.624, 26.591], [3.783, 8.037, 21.112], [2.219, 6.872, 26.58], [9.226, 4.106, 21.16], [5.721, 6.875, 26.582], [3.97, 5.58, 26.21], [2.191, 3.974, 21.312], [3.968, 4.106, 24.822], [9.219, 9.678, 26.643], [9.223, 1.622, 26.591], [9.301, 9.356, 21.391], [9.292, 7.961, 22.976], [8.435, 1.039, 18.817], [2.218, 1.62, 26.593], [0.48, 6.526, 22.523], [5.718, 4.434, 26.636], [4.159, 1.417, 22.539], [2.928, 4.492, 16.657], [6.89, 6.603, 14.549], [2.219, 2.989, 25.117], [0.471, 6.831, 24.627], [3.971, 6.832, 24.627], [2.224, 9.678, 26.638], [5.787, 7.473, 19.588], [9.224, 6.873, 26.584], [7.421, 3.04, 21.127], [2.146, 7.932, 22.932], [0.471, 1.58, 24.635], [2.184, 5.356, 22.871], [5.66, 7.939, 22.911], [9.219, 2.992, 25.116], [3.929, 6.551, 22.504], [3.968, 1.581, 24.635], [5.724, 8.244, 25.108], [9.273, 3.078, 18.999], [3.973, 0.327, 26.218], [3.976, 9.36, 24.824], [5.738, 2.704, 23.012], [7.477, 1.477, 22.465], [0.471, 4.106, 24.825], [0.598, 2.738, 18.421], [2.218, 2.541, 22.928], [9.008, 0.853, 16.861], [9.885, 1.446, 14.251], [2.075, 9.094, 21.125], [6.847, 6.213, 18.716], [2.096, 3.195, 19.19], [0.385, 2.761, 21.088], [0.932, 2.413, 16.822], [9.326, 9.498, 19.162], [9.988, 8.57, 17.736], [5.638, 6.438, 17.106], [0.19, 1.121, 18.934], [7.54, 8.356, 21.219], [7.151, 1.225, 14.758], [2.663, 6.362, 18.598], [4.152, 6.49, 14.651], [9.206, 2.775, 22.946], [8.772, 8.169, 16.642], [1.847, 5.599, 17.329], [0.077, 7.15, 18.437], [0.482, 7.999, 21.044], [8.115, 0.505, 20.727], [5.814, 5.462, 22.472], [8.643, 1.753, 15.354], [4.856, 10.41, 19.721], [5.573, 5.926, 15.354], [5.468, 0.555, 18.065], [0.53, 5.208, 20.926], [5.667, 4.249, 15.192], [8.563, 3.403, 15.694], [0.708, 9.415, 16.959], [0.653, 10.396, 21.383]]}, "structure_after_r2SCAN": {"cell_angstrom": [10.5, 10.5, 32.0], "elements": "O O O Si O Si O Si O O O Si Si O Si O Si O O Si O O O Si Si O O O Si Si O Si O Si O Si O Si O Si O O Si O Si O O O O Si O O O O O O O O O O Si O Si O Si O O O O O Si O O O O O Hf O Hf Hf Hf Hf O O O O Hf O O Hf O O Hf O O Hf O O Hf O O O Hf O O O O Hf O Hf Hf O O O Hf O Hf O Hf O Hf O O Hf O O O O O O O O O O Hf Hf O Hf O Hf O O Hf O Tc O O O Tc Te O O O O Tc O O O O O O O O Tc O O O O Tc O Tc Te O O O O O", "tags": "000101100101110000010110110111000110101010011011010010101100001101010001111121112211212122222212221121112121221222111212111222212112112122122112111111111111111111111111111111111", "positions_angstrom": [[5.747, 2.725, 7.701], [1.735, 3.892, 5.732], [0.318, 4.396, 7.879], [6.276, 3.048, 9.179], [6.294, 5.914, 7.561], [4.776, 3.712, 11.64], [1.434, 3.886, 10.13], [0.259, 4.372, 6.252], [9.318, 0.576, 5.471], [8.216, 5.508, 12.241], [5.131, 6.697, 5.465], [9.825, 8.768, 11.319], [0.642, 5.038, 9.312], [0.655, 2.215, 12.05], [8.843, 1.992, 6.131], [10.344, 5.91, 5.848], [7.461, 5.685, 8.663], [9.013, 8.357, 6.111], [1.593, 8.544, 7.835], [6.728, 8.964, 11.128], [6.5, 4.325, 5.51], [5.706, 8.946, 9.853], [10.118, 10.148, 12.163], [5.953, 2.95, 6.112], [1.635, 7.991, 9.34], [6.457, 7.664, 12.102], [3.918, 0.04, 8.698], [9.831, 5.447, 10.202], [9.783, 5.769, 11.809], [4.294, 8.962, 9.06], [9.634, 3.344, 5.641], [9.035, 6.769, 6.313], [1.346, 0.962, 8.503], [1.478, 3.618, 11.726], [5.7, 2.468, 12.24], [6.416, 5.857, 5.932], [0.414, 8.668, 10.131], [2.049, 9.017, 6.352], [6.817, 1.758, 9.992], [10.226, 0.905, 8.534], [6.997, 6.326, 10.061], [4.352, 7.884, 7.804], [3.193, 3.701, 6.46], [1.544, 6.379, 9.248], [6.79, 6.114, 11.671], [0.735, 9.336, 5.495], [3.065, 8.415, 9.99], [5.543, 5.117, 12.07], [9.304, 1.963, 7.7], [6.859, 1.471, 11.603], [8.743, 6.346, 7.885], [9.842, 10.011, 7.807], [0.517, 4.821, 12.404], [4.4, 3.028, 5.547], [8.311, 8.878, 10.718], [3.531, 5.275, 6.941], [8.405, 1.741, 12.125], [3.144, 3.633, 12.051], [7.236, 1.981, 5.796], [2.794, 10.474, 6.46], [9.833, 9.723, 6.207], [7.792, 6.409, 5.357], [9.901, 1.204, 11.666], [5.001, 3.64, 10.022], [3.943, 6.858, 6.568], [9.805, 1.09, 10.058], [7.516, 4.09, 8.98], [10.023, 7.358, 12.136], [2.828, 7.73, 5.754], [3.059, 2.506, 7.583], [2.815, 0.906, 7.812], [6.504, 10.403, 11.874], [2.215, 9.303, 20.051], [3.721, 4.992, 21.489], [9.147, 5.283, 23.334], [7.941, 5.658, 21.162], [0.412, 5.361, 26.778], [6.223, 2.08, 19.747], [5.512, 3.836, 21.37], [0.252, 1.306, 23.168], [2.163, 8.025, 25.674], [7.411, 5.362, 26.778], [3.069, 10.065, 22.577], [0.842, 6.616, 16.342], [7.412, 6.614, 25.195], [0.13, 4.51, 18.297], [9.161, 8.025, 25.677], [5.78, 0.074, 22.794], [7.41, 3.89, 25.391], [5.658, 2.774, 25.681], [0.41, 9.14, 25.391], [9.16, 4.214, 27.206], [7.413, 0.109, 26.784], [7.409, 1.363, 25.203], [6.844, 10.426, 18.497], [0.411, 0.108, 26.785], [5.666, 9.462, 27.206], [2.161, 4.212, 27.208], [5.52, 8.837, 21.604], [3.929, 2.477, 21.53], [7.414, 9.143, 25.387], [9.072, 0.05, 23.47], [7.498, 6.512, 22.964], [5.844, 4.745, 19.646], [5.656, 1.406, 27.157], [3.631, 7.758, 21.547], [2.16, 6.654, 27.146], [9.187, 3.993, 21.696], [5.661, 6.657, 27.148], [3.91, 5.361, 26.777], [2.121, 3.777, 21.876], [3.908, 3.888, 25.388], [9.159, 9.46, 27.209], [9.163, 1.404, 27.157], [9.221, 9.279, 21.912], [9.322, 7.81, 23.466], [8.275, 1.188, 19.391], [2.159, 1.402, 27.159], [0.434, 6.361, 23.092], [5.659, 4.216, 27.203], [4.107, 1.26, 23.096], [2.518, 4.531, 16.824], [6.794, 6.292, 14.911], [2.159, 2.771, 25.683], [0.411, 6.613, 25.193], [3.912, 6.614, 25.193], [2.164, 9.459, 27.204], [5.825, 7.479, 20.117], [9.164, 6.655, 27.15], [7.365, 3.048, 21.824], [2.099, 7.727, 23.5], [0.411, 1.361, 25.201], [2.146, 5.134, 23.445], [5.494, 7.757, 23.445], [9.159, 2.774, 25.682], [3.898, 6.293, 23.054], [3.908, 1.362, 25.201], [5.664, 8.025, 25.674], [9.136, 3.12, 19.677], [3.913, 0.109, 26.784], [3.916, 9.141, 25.39], [5.633, 2.518, 23.581], [7.42, 1.38, 23.043], [0.411, 3.888, 25.391], [0.511, 2.718, 18.862], [2.177, 2.29, 23.491], [8.767, 1.566, 17.451], [9.79, 1.481, 14.766], [2.091, 8.85, 21.635], [6.859, 6.236, 19.192], [1.963, 3.141, 19.724], [0.34, 2.62, 21.708], [1.024, 2.26, 17.352], [9.18, 9.484, 19.688], [9.765, 8.589, 18.206], [5.736, 6.524, 17.587], [-0.024, 1.154, 19.475], [7.458, 8.307, 21.882], [7.047, 1.493, 15.176], [2.339, 6.476, 18.695], [4.081, 6.439, 15.254], [9.153, 2.592, 23.546], [8.508, 8.508, 17.093], [1.454, 5.614, 17.542], [-0.35, 7.026, 18.754], [0.569, 7.816, 21.467], [8.122, 0.5, 21.303], [5.788, 5.3, 22.864], [8.527, 2.084, 15.713], [4.77, 10.217, 20.304], [5.512, 5.832, 15.893], [5.22, 0.755, 18.826], [0.509, 5.096, 21.488], [5.452, 4.148, 15.987], [8.536, 3.778, 15.679], [0.582, 9.38, 17.538], [0.673, 10.147, 22.094]]}, "run_times": ["melt and quench of 2 cells with the learned potential PET-MAD, 64 runs (177 atoms): 2,347 to 5,969 s each on 4 vCPUs (AMD EPYC, Intel Xeon).", "r²SCAN relaxation, 125 runs (177 atoms): 145 to 1,381 s each on 16 vCPUs (AMD EPYC, Intel Xeon).", "HSE06 single point, 3 runs (177 atoms): 746 to 1,164 s each on 16 vCPUs (AMD EPYC)."]}